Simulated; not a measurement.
{"subject": "Diffusion of one Cu adatom on Co(0001)", "series": ["Adatoms on Co(0001), in which the adatom changes", "Cu adatoms on metals' close-packed faces, in which the substrate's metal changes"], "substrate": "The cell has Co₆₄ and one adatom, in 10.06 × 10.06 Å at 60°, and is 22.0 Å high. It was cut from the hcp crystal (a = 2.516 Å in RPBE, and r²SCAN+rVV10's c/a of 1.626), with close-packed rows along x, and its lowest 32 atoms are held. In RPBE the slab's moments of over 0.3 μB are all parallel. The clean slab was relaxed in each semilocal method, also from one random shake, which found nothing lower by over 0.02 eV. No other reconstruction was tried, whatever the real face does.", "method": {"RPBE": "Plane-wave PAW in the DFT code, with a cutoff of 420 eV (the middle of a smooth one), 3 × 3 k-points centred on Γ, Gaussian smearing of 0.15 eV extrapolated to zero, and a dipole correction. Spin is collinear, with a free moment. Each site and saddle is converged to 0.03 eV/Å on DFT's own forces, and each saddle's DFT curvature along its path is negative or nearly zero, unless a doubt says otherwise. Forces had an SCF tolerance of 1e-6 eV an atom, which is looser than the default. Each energy had the default, and the program's search for lower electronic states. In a magnetic slab that search keeps the order of the slab's moments.", "r²SCAN+rVV10": "Converged in the same way at its own lattice constant (-2.1%), with a cutoff of 510 eV. Its points began at RPBE's, and it had no search of its own for other sites or paths.", "search": "The learned potential PET-OMat-S v1.0.0, corrected to this case's 9 RPBE points, proposed the structures. From 6 unlike places it found 2 sites and traced 1 path between sites, and 4 exchanges with one surface atom, of which DFT followed the lowest if it came within about 0.6 eV of the hops. Every energy here is DFT's, but which sites a saddle joins, and the stability of each point in other directions, rest on that corrected potential. An exchange that DFT didn't follow can still end far below the adatom's lowest site.", "left_out": "The energies have no zero-point or thermal part, and no spin–orbit coupling. The cell is neutral, and the surface has no defects but those named."}, "known_errors": ["Against 87 measured barriers on flat faces, mostly of metals, r²SCAN+rVV10's median error is 26% (0.08 eV), more often too high than too low, which misses our mark of 20%. Between cases that share an adatom or a substrate and differ by over 0.1 eV, it has the right order in 169 of 186 pairs, with a mean error of 47% of the mean difference. The measurements have errors too, and those of different laboratories sometimes differ severalfold. On the 67 that all three have, the median errors are 25% in r²SCAN+rVV10, 26% in PBEsol and 19% in RPBE.", "Against 26 measured adsorption energies of metal atoms, nearly all on metals, r²SCAN+rVV10's median error is 26% (0.53 eV; always guessing the measured median gives 15%), and it binds too strongly in 21. That misses our mark of 10%.", "A harder search from other starts, begun on another potential, was made for 24 random cases of this sort. It changed none of 31 barriers by over 0.03 eV, and 2 more had a value in only one of the searches. Rearranged structures are only met by chance, and it met one over 0.1 eV below the usual search's lowest in 1 of those cases. In one its lowest site was 1.6 eV (20%) higher.", "In 15 random cases on flat metals, two more layers with a finer k-mesh and more vacuum changed barriers by a mean of 0.01 eV (2% of their mean size) and at most 0.03 eV, and adsorption energies by a mean of 0.04 eV (1% or less of their mean size) and at most 0.14 eV. In 1 case the larger cell gave no barrier. In one more the two cells' lowest sites were unlike structures, 2.8 eV apart.", "In 11 random cases on flat metals, a wider cell changed barriers by a mean of 0.01 eV (3% of their mean size) and at most 0.07 eV, and adsorption energies by a mean of 0.04 eV (1% of their mean size) and at most 0.11 eV. In one more the two cells' lowest sites were unlike structures, 1.1 eV apart."], "meanings": "An adsorption energy is from the clean slab and the free atom, and is negative where the atom binds. A barrier for hopping is the highest saddle on the lowest route that was found from the adatom's lowest site to a copy of it, less that site's energy. A structure counts as rearranged, and not as a site, if an atom of the slab has left its place, or if the adatom lies over 2 Å below where it would touch the slab from above (by covalent radii).", "energies_eV": {"barrier for hopping, in the easiest direction": {"RPBE": 0.06, "r²SCAN+rVV10": 0.064}, "adsorption energy": {"RPBE": -2.517, "r²SCAN+rVV10": -3.377}}, "rates_per_second": {"about": "At 25, 100, 250 and 400 °C, for crossing one copy of that saddle from the site that its barrier counts from, by transition-state theory with no tunnelling or recrossing. Every method takes RPBE's prefactors, which treat the adatom alone, on a held slab, as a quantum harmonic oscillator. The prefactors haven't been checked against measurements, and an error of 0.1 eV in a barrier changes a rate 49-fold at 25 °C and 5.6-fold at 400 °C.", "hopping, in the easiest direction": {"prefactor": "1.6e12, 1.6e12, 1.6e12, 1.6e12 (from vibrations of 2.2, 2.2 and 5.2 THz at the site, and 2.8 and 5.3 THz across the saddle)", "RPBE": "1.6e11, 2.5e11, 4.3e11, 5.8e11", "r²SCAN+rVV10": "1.4e11, 2.2e11, 4.0e11, 5.5e11"}}, "routes_in_RPBE": {"barrier for hopping, in the easiest direction": "Routes of this height span the whole plane. On the corrected potential one of them has 2 moves, of 1.5 and 1.5 Å, and advances by (2.5, 0.0) Å."}, "sites_and_saddles_in_RPBE": {"lowest site": {"place": "an hcp hollow (above an atom of the second layer)", "nearest_neighbours_A": "3 Co at 2.44", "height_over_the_clean_slab's_outermost_atom_A": 1.95, "most_displaced_atom_of_the_slab": "Co, by 0.02 Å", "adatom's_Bader_charge_e": 0.0, "adatom's_Hirshfeld_moment_muB_along_the_top_layer's": 0.09, "change_in_the_work_function_eV": -0.4, "atoms_around_the_adatom_A": "Cu 0.00 0.00 0.00; Co -1.28 -0.74 -1.94; Co 1.28 -0.74 -1.94; Co 0.00 1.48 -1.94; Co 0.00 -2.90 -1.93; Co -2.51 1.45 -1.93; Co 2.51 1.45 -1.93; Co 0.00 0.00 -3.91"}, "saddle of the hop": {"energy_over_the_lowest_site_eV": 0.06, "place": "a bridge", "nearest_neighbours_A": "2 Co at 2.38, 1 Co at 2.83", "height_over_the_clean_slab's_outermost_atom_A": 1.96, "most_displaced_atom_of_the_slab": "Co, by 0.06 Å", "adatom's_Bader_charge_e": 0.01, "adatom's_Hirshfeld_moment_muB_along_the_top_layer's": 0.06, "change_in_the_work_function_eV": -0.4, "adatom's_rough_share_of_the_motion_along_the_path": 0.98, "atoms_around_the_adatom_A": "Cu 0.00 0.00 0.00; Co -0.61 -1.15 -1.99; Co 0.69 1.10 -1.99; Co -1.81 1.05 -1.91; Co 1.90 -1.10 -1.91; Co -3.11 -1.11 -1.96; Co -0.59 3.25 -1.96; Co 0.67 -3.30 -1.96; Co 3.19 1.07 -1.96; Co 0.67 -0.39 -3.93"}, "other site 1": {"energy_over_the_lowest_site_eV": 0.019, "place": "an fcc hollow (above no atom of the second layer)", "nearest_neighbours_A": "2 Co at 2.44, 1 Co at 2.45", "height_over_the_clean_slab's_outermost_atom_A": 1.96, "most_displaced_atom_of_the_slab": "Co, by 0.02 Å", "adatom's_Bader_charge_e": 0.0, "adatom's_Hirshfeld_moment_muB_along_the_top_layer's": 0.05, "change_in_the_work_function_eV": -0.4, "atoms_around_the_adatom_A": "Cu 0.00 0.00 0.00; Co 1.27 0.74 -1.95; Co -0.01 -1.47 -1.95; Co -1.28 0.73 -1.95; Co 2.50 -1.45 -1.95; Co -0.01 2.90 -1.95; Co -2.51 -1.45 -1.95; Co 1.25 -0.73 -3.92; Co -0.01 1.45 -3.92; Co -1.26 -0.73 -3.92"}}, "clean_surface": {"work_function_eV": {"RPBE": 4.75, "r²SCAN+rVV10": 5.11}, "top_layer's_d_band_centre_from_the_Fermi_level_eV": {"RPBE": {"Co": -1.36}}, "largest_Hirshfeld_moment_of_an_atom_muB": {"RPBE": 1.77, "r²SCAN+rVV10": 1.87}}, "free_atom": {"moment_muB": {"RPBE": 1.0, "r²SCAN+rVV10": 1.0}}, "run_times": ["r²SCAN+rVV10 relaxation of a bulk metal in the DFT code (2 atoms): 14 s on 8 vCPUs (AMD EPYC).", "r²SCAN+rVV10 relaxation of a clean slab (64 atoms): 1,000 s on 16 vCPUs (AMD EPYC).", "RPBE relaxation of a bulk metal in the DFT code (2 atoms): 13 s on 8 vCPUs (AMD EPYC).", "RPBE relaxation of a clean slab, 2 runs (64 atoms): 28 to 134 s each on 16 vCPUs (AMD EPYC).", "search for sites and paths on the learned potential PET-OMat-S v1.0.0 (65 atoms): 84 s on 8 vCPUs (AMD EPYC).", "RPBE single points that steer the search in the DFT code, 3 runs (65 atoms): 40 to 111 s each on 16 vCPUs (AMD EPYC).", "search for sites and paths on the learned potential PET-OMat-S v1.0.0, corrected to the DFT points so far, 4 runs (65 atoms): 39 to 115 s each on 8 vCPUs (AMD EPYC).", "RPBE points that settle a minimum, and its search for lower states, in the DFT code, 2 runs (65 atoms): 171 to 172 s each on 16 vCPUs (AMD EPYC).", "RPBE points that settle a saddle, and its search for lower states, in the DFT code (65 atoms): 217 s on 16 vCPUs (AMD EPYC).", "RPBE single point of a clean slab, with the search for lower states, in the DFT code (64 atoms): 142 s on 16 vCPUs (AMD EPYC).", "RPBE states of a free atom in the DFT code (1 atoms): 11 s on 8 vCPUs (AMD EPYC).", "RPBE single points for the adatom's vibrations in the DFT code, 2 runs (65 atoms): 176 to 221 s each on 16 vCPUs (AMD EPYC).", "r²SCAN+rVV10 single point of a clean slab, with the search for lower states, in the DFT code (64 atoms): 250 s on 16 vCPUs (AMD EPYC).", "r²SCAN+rVV10 states of a free atom in the DFT code (1 atoms): 30 s on 8 vCPUs (AMD EPYC).", "r²SCAN+rVV10 points that settle a minimum, and its search for lower states, in the DFT code, 2 runs (65 atoms): 274 to 275 s each on 16 vCPUs (AMD EPYC).", "r²SCAN+rVV10 points that settle a saddle, and its search for lower states, in the DFT code (65 atoms): 376 s on 16 vCPUs (AMD EPYC)."]}